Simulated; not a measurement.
{"formula": "Mn2PdAu9", "space_group": "P4/mmm", "property": "Bader charges", "method": {"name": "r²SCAN, with Bader's analysis of the density", "program": "our DFT code", "known_error": "In our tests on over 100 crystals, our DFT code's and VASP's mean charges of an element differed by 0.01 e in the median, and by about 0.3 e at most, in perchlorates, where our DFT code's match a calculation with all the electrons."}, "notes": ["Sites are numbered by element in the order of the structure's list, and are given only where an element's atoms differ by 0.05 e or more.", "A Bader charge is not an oxidation state: in a salt it's usually smaller, and in an alloy it also counts how the atoms share the space.", "Our own script averages the atoms' charges, and gives any maximum of the density on a bond between two like atoms of a non-metal or metalloid to those atoms.", "Electrons between the atoms, as in an electride, count as an atom's unless the density has a maximum there.", "The values leave out spin–orbit coupling.", "The remaining notes are on the crystal's structure and ground state.", "r²SCAN can give a metal moments that are too large, or that the real one lacks, and can choose the wrong order."], "values": {"mean_charges_e": {"Mn": 1.1, "Pd": 0.04, "Au": -0.25}, "charges_of_unlike_sites_e": {"Au1": -0.06, "Au2": -0.35, "Au3": -0.32, "Au4": -0.21}, "mean_basin_volumes_Å3": {"Mn": 11.2, "Pd": 15.6, "Au": 18.5}}, "structure": {"cell": {"a": 4.101, "c": 12.126}, "sites": [["Mn", "2g", 0, 0, 0.329], ["Pd", "1a", 0, 0, 0], ["Au", "1c", 0.5, 0.5, 0], ["Au", "2e", 0, 0.5, 0.5], ["Au", "2h", 0.5, 0.5, 0.333], ["Au", "4i", 0, 0.5, 0.167]], "relaxed_in": "r²SCAN", "starting_structure": "a calculated one from the Alexandria database"}, "ground_state": {"method": "r²SCAN", "program": "our DFT code", "energy_above_hull_meV_per_atom": 35, "magnetic_order": "antiferromagnetic"}, "run_times": {"this_property": ["Our DFT code, r²SCAN single point with Bader charges (24 atoms, 242 k-points, spin-polarised): 87 s on 16 vCPUs (Intel Xeon)."]}}